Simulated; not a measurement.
{"formula": "SrGa2B2O7", "space_group": "Cmcm", "property": "Seebeck coefficient against doping and temperature", "of": {"carriers": "electrons"}, "method": {"name": "Boltzmann equation at a constant relaxation time, on r²SCAN's bands with spin–orbit coupling", "program": "The DFT code and BoltzTraP2 26.3.1"}, "notes": ["BoltzTraP2 interpolated the bands from 116 k-points that symmetry leaves distinct, and misses further points near the edges by about 1 meV.", "Each mass is that of one parabolic band with as many electrons and the same conductivity or Seebeck coefficient.", "The values without an axis are for grains of all orientations side by side.", "While one sign of carrier conducts, the coefficient depends on how the relaxation time changes with energy, and not on its length. The second set of values has scattering in proportion to the density of states, which in doped crystals missed measurements by more, nearly always falling short, and sometimes had the wrong sign.", "The highest power factor is sought among the dopings of 10¹⁷ to 10²¹ per cm³ that give the coefficient the carriers' own sign, and leave the Fermi level within 0.5 eV of the gap.", "Doping only moves the Fermi level in the static crystal's bands, which is crude at 10²¹ per cm³. Phonon drag and polarons are left out, and whether the crystal can be so doped or so heated isn't calculated.", "The remaining notes are on the crystal's structure and ground state.", "The gap in r²SCAN is typically 20 to 30% too narrow, by our tests."], "caution": "Some of these results are doubtful; see the notes after them.", "structure": {"cell": {"a": 11.71, "b": 8.372, "c": 5.702}, "sites": [["Sr", "4c", 0, 0.1835, 0.25], ["Ga", "8g", 0.2091, 0.9157, 0.25], ["B", "8g", 0.1093, 0.5961, 0.25], ["O", "4c", 0, 0.6624, 0.25], ["O", "8e", 0.1298, 0, 0], ["O", "8g", 0.1303, 0.4353, 0.25], ["O", "8g", 0.1996, 0.6965, 0.25]], "relaxed_in": "r²SCAN", "starting_structure": "a measured one from the Crystallography Open Database"}, "values": {"net_doping_per_cm3": [1e+18, 1e+19, 1e+20, 1e+21], "seebeck_coefficient_microvolt_per_K": {"300 K": [-386, -196, -60, null], "600 K": [-476, -281, -112, null], "900 K": [-529, -333, -152, null]}, "seebeck_coefficient_with_scattering_by_density_of_states_microvolt_per_K": {"300 K": [-336, -155, -38, null], "600 K": [-427, -234, -76, null], "900 K": [-479, -284, -109, null]}, "seebeck_coefficient_by_axis_microvolt_per_K": {"a": {"300 K": [-385, -196, -60, null], "600 K": [-475, -280, -111, null], "900 K": [-528, -332, -151, null]}, "b": {"300 K": [-386, -196, -60, null], "600 K": [-476, -281, -111, null], "900 K": [-529, -333, -152, null]}, "c": {"300 K": [-386, -197, -61, null], "600 K": [-476, -282, -112, null], "900 K": [-530, -334, -153, null]}}, "conductivity_over_relaxation_time_1e18_per_ohm_m_s": {"300 K": [0.064, 0.64, 6.1, null], "600 K": [0.063, 0.62, 6.0, null], "900 K": [0.061, 0.61, 5.9, null]}, "conductivity_over_relaxation_time_by_axis_1e18_per_ohm_m_s": {"a": {"300 K": [0.063, 0.62, 5.9, null], "600 K": [0.061, 0.61, 5.8, null], "900 K": [0.059, 0.59, 5.7, null]}, "b": {"300 K": [0.059, 0.58, 5.6, null], "600 K": [0.057, 0.57, 5.5, null], "900 K": [0.055, 0.55, 5.3, null]}, "c": {"300 K": [0.072, 0.71, 6.8, null], "600 K": [0.07, 0.7, 6.7, null], "900 K": [0.068, 0.68, 6.6, null]}}, "fermi_level_above_the_conduction_band_bottom_eV": {"300 K": [-0.05, 0.02, 0.17, null], "600 K": [-0.16, -0.03, 0.16, null], "900 K": [-0.28, -0.1, 0.14, null]}, "conductivity_mass_in_electron_masses": {"300 K": [0.44, 0.44, 0.46, null], "600 K": [0.45, 0.45, 0.47, null], "900 K": [0.46, 0.46, 0.48, null]}, "seebeck_mass_in_electron_masses": {"300 K": [0.43, 0.43, 0.44, null], "600 K": [0.44, 0.44, 0.44, null], "900 K": [0.44, 0.44, 0.45, null]}, "highest_power_factor_over_relaxation_time_1e10_W_per_m_K2_s": {"300 K": 2.7, "600 K": 7.6, "900 K": 14}, "doping_at_that_power_factor_per_cm3": {"300 K": 3e+19, "600 K": 7e+19, "900 K": 1e+20}, "seebeck_coefficient_at_that_power_factor_microvolt_per_K": {"300 K": -129, "600 K": -135, "900 K": -136}, "gap_of_these_bands_eV": 4.85}, "ground_state": {"method": "r²SCAN", "program": "dft", "energy_above_hull_meV_per_atom": 5, "magnetic_order": "none"}, "notes_on_the_results": {"notes": ["The bands have a gap of 4.85 eV, against a gap of 4.85 eV without spin–orbit coupling.", "Within 0.3 eV of their bottom, the conduction bands have minima at Γ (one valley).", "A null Seebeck coefficient at one doping is where the Fermi level would lie over 0.5 eV beyond the gap, which wasn't calculated."], "on_the_method": {"known_error": "In our only tests with gaps over 1 eV in r²SCAN, on three oxides and TiCoSb, whose gaps reach 2.2 eV, it fell short of all 14 measured coefficients, typically by a third."}}, "run_times": {"this_property": ["r²SCAN+SOC single point with band energies, 3 runs (24 atoms, 36 k-points): from 24 s (bands at 21 k-points) to 66 s (bands at 99 k-points) on 16 vCPUs (AMD EPYC), summing to 2.0 min.", "BoltzTraP2, band interpolation and Boltzmann transport (24 atoms, 16 bands, 116 irreducible k-points): 8 s on 4 vCPUs (Intel Xeon).", "BoltzTraP2, band interpolation and search for valleys (24 atoms, 16 bands, 116 irreducible k-points): 3 s on 4 vCPUs (Intel Xeon).", "Together these used 33 vCPU-minutes."]}}